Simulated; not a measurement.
{"material": "Ir(111) on NaF(110) (rock salt structure)", "family": "metal films on oxides and halides", "design": {"metal": "Ir(111)", "substrate": "NaF(110)"}, "interface": "Ir(111) on NaF(110) (rock salt structure)", "metal_structure": "fcc", "model": "A clean film on a clean face, at 0 K. It is strained to a common cell with at least six of its atoms to a layer, and never to a smaller one or a multiple of that, even where the two lattices match, so it usually meets the face at many different sites. The work of adhesion is the work to part them, or twice the metal's surface energy if that is less. The contact angle follows from it by the Young–Dupré equation.", "method": "r²SCAN+rVV10 with PAW at 450 eV, in the DFT code. The learned potential PET-MAD searched for the face's reconstruction and the film's placing, and DFT relaxed the lowest that it found, with the ceramic's lower half held and the film's outer layers rigid. There is no dipole correction. Each material's crystal and surface energy, and an insulator's band edges, were calculated once beforehand, and aren't among this design's timed runs.", "check_against_measurements": {"summary": "The work of adhesion was compared with published wetting, mostly read at second hand (Harding 1970, Ogino 1973, Li 1992, Gladkikh 2015, and others). Nearly all is of liquid drops, whose works were divided by 0.78, the median ratio of the liquids' measured tensions to the calculated surface energies. On 46 pairs, changes were 0.73 J/m² off, against 0.84 for predicting none, but changes of substrate alone were no better than predicting none, and Fe, Co and Ni on silica came out about 1 J/m² too low. So the least change is supported only for a change of metal. A single contact angle, fitted to all pairs, does better, at 0.60. Pairs that reacted in the laboratory were left out, though some are allowed here, such as Ti on MgO. The angle was not scored, and the height and the barrier are unchecked. Three pairs that were found later, on Y₂O₃ and BaTiO₃, were missed by 0.4 to 0.6 J/m², and leave those figures nearly as they are. Only 16 of the listed crystals were compared, so the rest are unchecked, as are films of Sb, Bi and compounds.", "properties": {"work of adhesion": {"bar": "missed, with an error in a change of 0.73 J/m² where at most 0.45 was allowed, and 73% of signs right where 80% were needed", "least_change_taken_as_resolved": "0.8 J/m²"}}, "failed": {"a work of adhesion's change between two substrates": "an error in a change of 0.68 J/m², against a bar of 0.45 and 0.60 for predicting no change"}}, "work_of_adhesion_J_per_m2": 0.56, "work_to_part_J_per_m2": 0.56, "work_to_part_before_sides_relax_J_per_m2": 0.66, "work_to_part_by_PET_MAD_J_per_m2": 0.38, "given_back_as_sides_relax_J_per_m2": {"film": 0.03, "ceramic": 0.07}, "contact_angle_degrees": 144, "metal_surface_energy_J_per_m2": 2.91, "ceramic_surface_energy_mean_of_both_faces_J_per_m2": 0.83, "first_layer_above_highest_ceramic_atom_angstrom": 2.43, "first_layer_to_nearest_ceramic_atom": {"Ir–F": {"least_angstrom": 2.34, "mean_angstrom": 3.17, "film_atoms": 12, "film_atoms_near_the_least": 2, "near_means_within_angstrom": 0.35}, "Ir–Na": {"least_angstrom": 2.83, "mean_angstrom": 3.24, "film_atoms": 12, "film_atoms_near_the_least": 7, "near_means_within_angstrom": 0.35}}, "in_the_top_angstrom_of_a_cell_of_the_bare_face": "1 F and 1 Na", "area_angstrom2": 73.9, "film_principal_strains": [-0.0066, -0.0267], "angle_as_laid_between_film_shortest_in_plane_bond_and_face_shortest_repeat_degrees": 25.2, "k_mesh": [4, 3, 1], "electron_barrier_with_HSE06_edges_eV": 4.32, "ceramic_HSE06_gap_on_its_mesh_eV": 8.73, "barrier_range_over_the_middle_atoms_eV": 0.2, "barrier_definition": "The bulk's HSE06 conduction edge, lined up on the electrostatic potential at the slab's middle atoms, less the slab's r²SCAN+rVV10 Fermi level. The range is the span of those atoms' line-ups. That span is between single sites of a thin, relaxed slab, and isn't the mean's error. In 173 test designs the innermost atoms alone moved the mean by at most about 0.25 eV.", "bulk_HSE06_and_r2SCAN_edges_seconds_on_16_CPUs": 4, "structure_relaxed_by_PET_MAD": {"cell_angstrom": [[-6.464, 4.571, 0.0], [-3.232, -9.141, 0.0], [0.0, 0.0, 28.462]], "elements": ["F", "F", "F", "F", "F", "Na", "Na", "Na", "Na", "Na", "F", "F", "F", "F", "F", "Na", "Na", "Na", "Na", "Na", "F", "F", "F", "F", "F", "Na", "Na", "Na", "Na", "Na", "F", "F", "F", "F", "F", "Na", "Na", "Na", "Na", "Na", "F", "F", "F", "F", "F", "Na", "Na", "Na", "Na", "Na", "F", "F", "F", "F", "F", "Na", "Na", "Na", "Na", "Na", "Ir", "Ir", "Ir", "Ir", "Ir", "Ir", "Ir", "Ir", "Ir", "Ir", "Ir", "Ir", "Ir", "Ir", "Ir", "Ir", "Ir", "Ir", "Ir", "Ir", "Ir", "Ir", "Ir", "Ir", "Ir", "Ir", "Ir", "Ir", "Ir", "Ir", "Ir", "Ir", "Ir", "Ir", "Ir", "Ir", "Ir", "Ir", "Ir", "Ir", "Ir", "Ir", "Ir", "Ir", "Ir", "Ir", "Ir", "Ir"], "positions_angstrom": [[-6.464, -2.288, 5.5], [-6.464, 2.282, 5.5], [-3.232, -2.288, 5.5], [-3.232, 2.282, 5.5], [-3.232, -6.859, 5.5], [-6.463, -4.574, 5.534], [-6.463, -0.003, 5.534], [-3.231, -4.574, 5.534], [-3.231, -0.003, 5.534], [-6.463, 4.568, 5.534], [-4.847, -4.573, 7.065], [-4.847, -0.002, 7.065], [-8.079, -0.002, 7.065], [-1.615, -0.002, 7.065], [-8.079, -4.573, 7.065], [-4.848, -2.288, 7.053], [-4.848, 2.283, 7.053], [-1.616, -2.288, 7.053], [-4.848, -6.858, 7.053], [-8.08, -2.288, 7.053], [-6.464, -2.285, 8.72], [-6.464, 2.285, 8.72], [-3.232, -2.285, 8.72], [-3.232, 2.285, 8.72], [-3.232, -6.856, 8.72], [-6.464, -4.571, 8.72], [-6.464, -0.0, 8.72], [-3.232, -4.571, 8.72], [-3.232, -0.0, 8.72], [0.0, 0.0, 8.72], [-4.85, -4.568, 10.39], [-4.849, -0.001, 10.393], [-1.617, -4.57, 10.36], [-1.626, -0.008, 10.34], [-8.07, -4.563, 10.342], [-4.85, -2.286, 10.32], [-4.846, 2.292, 10.32], [-1.621, -2.292, 10.333], [-4.852, -6.863, 10.321], [-8.077, -2.279, 10.332], [-6.419, -2.268, 12.022], [-6.445, 2.271, 11.981], [-3.283, -2.299, 12.02], [-3.236, 2.282, 11.994], [-3.25, -6.84, 11.978], [-6.457, -4.574, 12.018], [-6.45, 0.012, 12.035], [-3.252, -4.583, 12.035], [-3.244, -0.001, 12.015], [-0.0, 0.001, 11.968], [-4.936, -4.693, 13.819], [-4.775, 0.111, 13.855], [-1.617, -4.56, 13.519], [-1.623, -0.057, 13.486], [-8.08, -4.507, 13.498], [-4.853, -2.308, 13.567], [-4.858, 2.406, 13.524], [-1.612, -2.297, 13.517], [-4.841, -6.972, 13.527], [-8.095, -2.262, 13.517], [-7.063, -0.8, 16.349], [-9.197, 0.728, 16.353], [-9.473, -1.939, 16.365], [-9.747, -4.601, 16.334], [-6.769, 1.887, 16.369], [-11.36, 2.255, 16.405], [-11.622, -0.398, 16.193], [-11.903, -3.091, 16.374], [-8.927, 3.401, 16.363], [-7.32, -3.457, 16.358], [-14.047, -1.549, 16.379], [-11.1, 4.903, 16.159], [-6.144, 0.466, 18.544], [-8.312, 1.993, 18.556], [-8.58, -0.671, 18.569], [-8.851, -3.344, 18.56], [-9.115, -6.002, 18.563], [-10.462, 3.53, 18.55], [-10.725, 0.846, 18.554], [-11.016, -1.804, 18.533], [-11.266, -4.48, 18.566], [-12.896, 2.376, 18.552], [-13.136, -0.289, 18.544], [-13.441, -2.97, 18.526], [-5.263, 1.731, 20.749], [-7.418, 3.255, 20.749], [-7.687, 0.589, 20.749], [-7.957, -2.078, 20.749], [-8.226, -4.744, 20.749], [-9.573, 4.778, 20.749], [-9.842, 2.112, 20.749], [-10.111, -0.554, 20.749], [-10.381, -3.22, 20.749], [-11.997, 3.636, 20.749], [-12.266, 0.97, 20.749], [-12.535, -1.697, 20.749], [-7.059, -0.808, 22.962], [-9.214, 0.716, 22.962], [-9.483, -1.951, 22.962], [-9.752, -4.617, 22.962], [-6.79, 1.858, 22.962], [-11.368, 2.239, 22.962], [-11.638, -0.427, 22.962], [-11.907, -3.093, 22.962], [-8.944, 3.382, 22.962], [-7.328, -3.474, 22.962], [-14.062, -1.57, 22.962], [-11.099, 4.905, 22.962]]}, "structure_relaxed_by_DFT": {"cell_angstrom": [[-6.464, 4.571, 0.0], [-3.232, -9.141, 0.0], [0.0, 0.0, 28.462]], "elements": ["F", "F", "F", "F", "F", "Na", "Na", "Na", "Na", "Na", "F", "F", "F", "F", "F", "Na", "Na", "Na", "Na", "Na", "F", "F", "F", "F", "F", "Na", "Na", "Na", "Na", "Na", "F", "F", "F", "F", "F", "Na", "Na", "Na", "Na", "Na", "F", "F", "F", "F", "F", "Na", "Na", "Na", "Na", "Na", "F", "F", "F", "F", "F", "Na", "Na", "Na", "Na", "Na", "Ir", "Ir", "Ir", "Ir", "Ir", "Ir", "Ir", "Ir", "Ir", "Ir", "Ir", "Ir", "Ir", "Ir", "Ir", "Ir", "Ir", "Ir", "Ir", "Ir", "Ir", "Ir", "Ir", "Ir", "Ir", "Ir", "Ir", "Ir", "Ir", "Ir", "Ir", "Ir", "Ir", "Ir", "Ir", "Ir", "Ir", "Ir", "Ir", "Ir", "Ir", "Ir", "Ir", "Ir", "Ir", "Ir", "Ir", "Ir"], "positions_angstrom": [[-6.464, -2.288, 5.5], [-6.464, 2.282, 5.5], [-3.232, -2.288, 5.5], [-3.232, 2.282, 5.5], [-3.232, -6.859, 5.5], [-6.463, -4.574, 5.534], [-6.463, -0.003, 5.534], [-3.231, -4.574, 5.534], [-3.231, -0.003, 5.534], [-6.463, 4.568, 5.534], [-4.847, -4.573, 7.065], [-4.847, -0.002, 7.065], [-8.079, -0.002, 7.065], [-1.615, -0.002, 7.065], [-8.079, -4.573, 7.065], [-4.848, -2.288, 7.053], [-4.848, 2.283, 7.053], [-1.616, -2.288, 7.053], [-4.848, -6.858, 7.053], [-8.08, -2.288, 7.053], [-6.464, -2.285, 8.72], [-6.464, 2.285, 8.72], [-3.232, -2.285, 8.72], [-3.232, 2.285, 8.72], [-3.232, -6.856, 8.72], [-6.464, -4.571, 8.72], [-6.464, 0.0, 8.72], [-3.232, -4.571, 8.72], [-3.232, 0.0, 8.72], [0.0, 0.0, 8.72], [-4.851, -4.568, 10.371], [-4.847, -0.004, 10.379], [-1.617, -4.571, 10.341], [-1.632, -0.008, 10.32], [-8.066, -4.566, 10.318], [-4.848, -2.286, 10.302], [-4.843, 2.291, 10.304], [-1.622, -2.292, 10.321], [-4.855, -6.864, 10.305], [-8.075, -2.281, 10.32], [-6.417, -2.267, 11.974], [-6.442, 2.265, 11.932], [-3.28, -2.302, 11.976], [-3.237, 2.278, 11.953], [-3.255, -6.842, 11.925], [-6.454, -4.576, 11.992], [-6.449, 0.012, 12.002], [-3.256, -4.589, 12.002], [-3.245, -0.001, 12.001], [-0.002, -0.001, 11.925], [-4.942, -4.704, 13.791], [-4.76, 0.133, 13.863], [-1.618, -4.574, 13.456], [-1.609, -0.069, 13.427], [-8.088, -4.498, 13.423], [-4.85, -2.322, 13.513], [-4.86, 2.41, 13.479], [-1.6, -2.308, 13.47], [-4.835, -6.971, 13.478], [-8.102, -2.265, 13.464], [-7.05, -0.79, 16.296], [-9.187, 0.736, 16.296], [-9.466, -1.934, 16.306], [-9.734, -4.594, 16.29], [-6.771, 1.893, 16.307], [-11.356, 2.261, 16.34], [-11.61, -0.392, 16.206], [-11.895, -3.08, 16.314], [-8.92, 3.406, 16.303], [-7.315, -3.452, 16.299], [-14.042, -1.541, 16.318], [-11.09, 4.914, 16.188], [-6.147, 0.471, 18.478], [-8.305, 1.997, 18.494], [-8.577, -0.67, 18.503], [-8.845, -3.338, 18.497], [-9.112, -6.0, 18.498], [-10.459, 3.528, 18.486], [-10.727, 0.848, 18.489], [-11.004, -1.806, 18.474], [-11.267, -4.479, 18.504], [-12.887, 2.379, 18.492], [-13.144, -0.289, 18.484], [-13.43, -2.965, 18.469], [-5.258, 1.735, 20.694], [-7.413, 3.259, 20.694], [-7.682, 0.593, 20.694], [-7.952, -2.073, 20.694], [-8.221, -4.74, 20.694], [-9.568, 4.783, 20.694], [-9.837, 2.116, 20.694], [-10.106, -0.55, 20.694], [-10.376, -3.216, 20.694], [-11.992, 3.64, 20.694], [-12.261, 0.974, 20.694], [-12.53, -1.692, 20.694], [-7.054, -0.804, 22.908], [-9.208, 0.72, 22.908], [-9.478, -1.946, 22.908], [-9.747, -4.613, 22.908], [-6.784, 1.862, 22.908], [-11.363, 2.243, 22.908], [-11.632, -0.423, 22.908], [-11.902, -3.089, 22.908], [-8.939, 3.386, 22.908], [-7.323, -3.47, 22.908], [-14.056, -1.566, 22.908], [-11.094, 4.91, 22.908]]}, "notes_on_the_results": {"warnings": ["The ceramic's top, from which the height is taken, is at its highest F, and 0.32 Å above the bare face's. Of the atoms in its outer 1 Å, 2 of 5 F have risen by 0.25 to 0.33 Å. The rest have kept their heights within 0.1 Å."]}, "run_times": ["search of a film's placings with PET-MAD (108 atoms): 120 s on 16 vCPUs (AMD EPYC).", "r²SCAN+rVV10 relaxation of a slab, 5 runs (48 to 108 atoms): 30 to 430 s each on 16 vCPUs (AMD EPYC).", "r²SCAN+rVV10 levels of a slab (108 atoms): 75 s on 16 vCPUs (AMD EPYC)."]}